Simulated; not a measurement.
{"formula": "KAs4O6Br", "space_group": "P6/mmm", "property": "core-level binding energy in X-ray photoemission", "of": {"line": "O 1s"}, "method": {"name": "HSE06 without the valence electrons' spin–orbit coupling, with a core electron taken out of one atom in a supercell of 36 atoms, and the valence electrons relaxed (ΔSCF)", "program": "dft", "known_error": "In our tests without moments, this calculation in HSE06 missed 25 measured lines of B to Ti by 0.45 eV on average, mostly on the low side."}, "notes": ["The hole leaves the supercell charged. The DFT code adds 0.64 eV for its periodic images, with the electrons' permittivity of 2.9 to 4.2 that it gives in r²SCAN.", "Counted from the valence band's top, an energy tells as much of that top as of the atom's charge, and a spectrum that is counted from the Fermi level would lie higher.", "The energies are the calculation's own, with no measured line to set their scale. In the supercell, the DFT code's search for a lower state of the electrons was off. Satellites, vibrations and surfaces are left out.", "The remaining notes are on the crystal's structure and ground state.", "The gap in r²SCAN+rVV10 is typically 20 to 30% too narrow, by our tests."], "values": {"binding_energy_from_the_valence_band_top_eV": 528.86, "counted_from": "the valence band's top"}, "structure": {"cell": {"a": 5.252, "c": 8.805}, "sites": [["K", "1a", 0, 0, 0], ["As", "4h", "1/3", "2/3", 0.2908], ["O", "6i", 0.5, 0, 0.1799], ["Br", "1b", 0, 0, 0.5]], "relaxed_in": "r²SCAN+rVV10", "starting_structure": "a measured one from the Crystallography Open Database"}, "ground_state": {"method": "r²SCAN+rVV10", "program": "dft", "energy_above_hull_meV_per_atom": 0, "magnetic_order": "none"}, "notes_on_the_results": {"notes": ["The same calculation in plain r²SCAN gives 529.99 eV. Part of that difference is the core's own, and alike in all of the element's crystals."]}, "run_times": {"this_property": ["HSE06 single point (12 atoms, 24 k-points): 8 s on 16 vCPUs (AMD EPYC).", "r²SCAN DFPT permittivity and Born charges with their ground state (12 atoms, 75 k-points, further k-points of its own for the field's response): 12 s on 16 vCPUs (AMD EPYC).", "pydefect, image-charge correction: 3 s on 4 vCPUs (AMD EPYC).", "HSE06 ΔSCF core-level binding energy from a ground state and a spin-polarised core-hole run (36 atoms, 2×2×2 k-mesh): 10 min on 16 vCPUs (AMD EPYC).", "r²SCAN+rVV10 single point (12 atoms, 24 k-points): 6 s on 4 vCPUs (AMD EPYC).", "r²SCAN single point (12 atoms, 24 k-points): 5 s on 4 vCPUs (AMD EPYC).", "r²SCAN ΔSCF core-level binding energy from a ground state and a spin-polarised core-hole run (36 atoms, 2×2×2 k-mesh): 28 s on 16 vCPUs (Intel Xeon).", "Together these used 2.9 vCPU-hours."]}}